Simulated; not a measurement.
{"formula": "TiW4B6", "space_group": "Cmmm", "property": "optical response and colour of a metal", "method": {"name": "r²SCAN", "program": "dft", "known_error": "In our tests on 21 metals, its reflectance near 633 nm missed the measured one by 4 percentage points in the median, but by 19 to 28 in copper, TiN and AuAl₂, and in an earlier test by 38 in VN."}, "notes": ["The spectrum is that of independent particles, without local fields or spin–orbit coupling. The free electrons' damping isn't calculated, but taken as 0.1 eV. The transitions between bands are smeared by 0.1 eV, and their lifetimes, which would smooth peaks and dips, are left out.", "A reflectance is a flat surface's at normal incidence, and the colour is that of its mirror reflection in daylight. They and ε are means over polarisations. The film is free-standing and has that mean ε, and the sunlight is AM1.5G. The sphere is far smaller than the wavelength, and a value for a range is a mean over photon energy.", "The lowest plasmon is taken as the first energy at which ε₁ rises through zero with an ε₂ under 2, or under 5 if that zero is sharp."], "structure": {"cell": {"a": 3.075, "b": 22.217, "c": 3.165}, "sites": [["Ti", "2a", 0, 0, 0], ["W", "4i", 0, 0.3848, 0], ["W", "4j", 0, 0.1947, 0.5], ["B", "4i", 0, 0.2732, 0], ["B", "4j", 0, 0.0816, 0.5], ["B", "4j", 0, 0.4606, 0.5]], "relaxed_in": "r²SCAN", "starting_structure": "a guess, made by putting other elements into another crystal's structure, and relaxing or resizing it with learned potentials"}, "values": {"unscreened_plasma_energy_of_free_electrons_eV": 5.49, "least_unscreened_plasma_energy_over_polarisations_eV": 4.68, "polarisation_of_plasmon_and_onset": "along a", "lowest_plasmon_eV": null, "interband_onset_eV": null, "reflectance_percent": {"450 nm": 51, "550 nm": 59, "633 nm": 64, "650 nm": 65}, "permittivity_at_633_nm": {"ε1": -8.8, "ε2": 22}, "interband_ε2": {"0.5 eV": 78, "0.75 eV": 70, "1 eV": 60, "1.25 eV": 39, "1.5 eV": 33, "2 eV": 21, "3 eV": 14, "5 eV": 12}, "plasmonic_quality_−ε1/ε2_at_633_nm": 0.41, "colour_CIELAB": {"L*": 81, "a*": 1, "b*": 8, "C*": 8}, "sunlight_absorbed_by_an_opaque_piece_percent": 34, "daylight_through_a_10_nm_film_percent": 22, "width_of_hyperbolic_range_eV": 0.0, "absorption_of_a_small_sphere_in_water_um2_per_um3": {"400 to 700 nm": 16, "700 to 1350 nm": 3.5}, "mean_interband_ε2_from_800_to_2500_nm": 54}, "ground_state": {"method": "r²SCAN", "program": "dft", "energy_above_hull_meV_per_atom": 10, "magnetic_order": "none"}, "notes_on_the_results": {"notes": ["The free electrons' plasma energy is 5.49 eV (5.9 along a, 4.7 along b and 5.8 along c). The plasmon is given for light polarised along a, where the crystal conducts best. That polarisation's ε₁ first rises through zero at 3.52 eV, but with an ε₂ of 11 that is too damped to count as a plasmon. That polarisation has no plasmon up to 24 eV.", "For light polarised along a, the ε₂ of the transitions between bands is already over 1 at 0.3 eV, the lowest energy that is looked at, so no onset is given.", "At 633 nm, depending on the polarisation, it reflects 68% along a, 66% along b and 58% along c, a contrast of 10 points.", "The absorption of a small sphere of it in water has no strong, clear peak between 0.5 and 5 eV, but rises to 37 μm² per μm³ by 5 eV. The sphere's plasmon needs ε₁ near −3.5 and a small ε₂.", "From 5.87 eV to 6.92 eV, ε₁ is negative for one polarisation and positive for another, and that is the widest of several such stretches. But to count as hyperbolic it has to be larger in size than ε₂ in both, and no such range is 0.05 eV wide. Within that stretch it comes nearest at 6.25 eV, where ε is 2.0 + 11i along a, 0.39 + 10i along b and −2.4 + 12i along c."]}, "run_times": {"this_property": ["r²SCAN single point with independent-particle optics (11 atoms, 630 k-points, 315-point k-mesh for the optics, 108 bands, k·p interpolation between the k-points): 80 s on 4 vCPUs (AMD EPYC)."]}}